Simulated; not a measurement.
{"formula": "ZrSnS3", "space_group": "Pnma", "property": "Seebeck coefficient against doping and temperature", "of": {"carriers": "holes"}, "method": {"name": "Boltzmann equation at a constant relaxation time, on HSE06's bands with spin–orbit coupling, as our own script fitted them to its levels and r²SCAN's", "program": "The DFT code and BoltzTraP2 26.3.1", "known_error": "In our only tests with gaps over 1 eV in r²SCAN, on three oxides and TiCoSb, whose gaps reach 2.2 eV, it fell short of all 14 measured coefficients, typically by a third. Our checks add no k-points between the lines that a note describes, so a value can occasionally be off by several times what they show, above all where many bands cross near an edge, as in a supercell."}, "notes": ["Each mass is that of one parabolic band with as many holes and the same conductivity or Seebeck coefficient.", "The values without an axis are for grains of all orientations side by side.", "While one sign of carrier conducts, the coefficient depends on how the relaxation time changes with energy, and not on its length. The second set of values has scattering in proportion to the density of states, which in doped crystals missed measurements by more, nearly always falling short, and sometimes had the wrong sign.", "The highest power factor is sought among the dopings of 10¹⁷ to 10²¹ per cm³ that give the coefficient the carriers' own sign, and leave the Fermi level within 0.5 eV of the gap.", "Doping only moves the Fermi level in the static crystal's bands, which is crude at 10²¹ per cm³. Phonon drag and polarons are left out, and whether the crystal can be so doped or so heated isn't calculated.", "The remaining notes are on the crystal's structure and ground state.", "The gap in r²SCAN+rVV10 is typically 20 to 30% too narrow, by our tests."], "values": {"net_doping_per_cm3": [1e+18, 1e+19, 1e+20, 1e+21], "seebeck_coefficient_microvolt_per_K": {"300 K": [501, 305, 128, 30], "600 K": [591, 394, 204, 55], "900 K": [642, 445, 251, 84]}, "seebeck_coefficient_with_scattering_by_density_of_states_microvolt_per_K": {"300 K": [450, 255, 87, 3], "600 K": [539, 342, 155, 14], "900 K": [589, 392, 199, 34]}, "seebeck_coefficient_by_axis_microvolt_per_K": {"a": {"300 K": [487, 290, 109, 26], "600 K": [571, 373, 184, 40], "900 K": [621, 423, 230, 62]}, "b": {"300 K": [515, 319, 144, 37], "600 K": [609, 412, 221, 68], "900 K": [660, 463, 269, 98]}, "c": {"300 K": [512, 316, 140, null], "600 K": [598, 400, 208, 46], "900 K": [644, 446, 250, 82]}}, "conductivity_over_relaxation_time_1e18_per_ohm_m_s": {"300 K": [0.037, 0.36, 3.2, 21], "600 K": [0.03, 0.29, 2.8, 19], "900 K": [0.025, 0.25, 2.4, 17]}, "conductivity_over_relaxation_time_by_axis_1e18_per_ohm_m_s": {"a": {"300 K": [0.051, 0.5, 4.0, 20], "600 K": [0.035, 0.35, 3.1, 17], "900 K": [0.027, 0.27, 2.5, 15]}, "b": {"300 K": [0.036, 0.36, 3.5, 29], "600 K": [0.033, 0.33, 3.3, 27], "900 K": [0.031, 0.3, 3.0, 25]}, "c": {"300 K": [0.023, 0.23, 2.2, 13], "600 K": [0.02, 0.2, 1.9, 12], "900 K": [0.017, 0.17, 1.6, 11]}}, "undoped_seebeck_coefficient_microvolt_per_K": {"900 K": -129}, "undoped_seebeck_coefficient_with_scattering_by_density_of_states_microvolt_per_K": {"900 K": 164}, "undoped_seebeck_coefficient_by_axis_microvolt_per_K": {"a": {"900 K": 731}, "b": {"900 K": -499}, "c": {"900 K": 639}}, "undoped_conductivity_over_relaxation_time_1e18_per_ohm_m_s": {"900 K": 0.00084}, "undoped_conductivity_over_relaxation_time_by_axis_1e18_per_ohm_m_s": {"a": {"900 K": 0.00047}, "b": {"900 K": 0.0017}, "c": {"900 K": 0.00032}}, "undoped_carriers_of_each_sign_per_cm3": {"900 K": 1.5e+16}, "fermi_level_below_the_valence_band_top_eV": {"300 K": [-0.09, -0.03, 0.05, 0.27], "600 K": [-0.24, -0.12, 0.02, 0.25], "900 K": [-0.41, -0.23, -0.04, 0.23]}, "conductivity_mass_in_electron_masses": {"300 K": [0.77, 0.78, 0.88, 1.4], "600 K": [0.95, 0.96, 1.0, 1.5], "900 K": [1.1, 1.1, 1.2, 1.7]}, "seebeck_mass_in_electron_masses": {"300 K": [1.1, 1.1, 1.1, 1.0], "600 K": [1.1, 1.1, 1.1, 0.93], "900 K": [1.1, 1.1, 1.1, 0.98]}, "highest_power_factor_over_relaxation_time_1e10_W_per_m_K2_s": {"300 K": 5.4, "600 K": 12, "900 K": 18}, "doping_at_that_power_factor_per_cm3": {"300 K": 7e+19, "600 K": 2e+20, "900 K": 3e+20}, "seebeck_coefficient_at_that_power_factor_microvolt_per_K": {"300 K": 154, "600 K": 158, "900 K": 170}, "gap_of_these_bands_eV": 1.52}, "structure": {"cell": {"a": 9.303, "b": 3.728, "c": 13.83}, "sites": [["Zr", "4c", 0.1622, 0.25, 0.0484], ["Sn", "4c", 0.0445, 0.25, 0.6715], ["S", "4c", 0.0113, 0.25, 0.8921], ["S", "4c", 0.1702, 0.25, 0.4928], ["S", "4c", 0.2719, 0.25, 0.2167]], "relaxed_in": "r²SCAN+rVV10", "starting_structure": "a measured one from the Crystallography Open Database"}, "ground_state": {"method": "r²SCAN+rVV10", "program": "dft", "energy_above_hull_meV_per_atom": 0, "magnetic_order": "none"}, "notes_on_the_results": {"notes": ["The bands are r²SCAN's, corrected by a fit to HSE06's own levels at 36 k-points. Near the edges the fit misses a point that is left out of it by about 1 meV, on average.", "The bands have a gap of 1.52 eV, against a gap of 1.14 eV in r²SCAN with spin–orbit coupling.", "The sums count the calculated bands' states within 1.2 eV of the band edges, with BoltzTraP2's limit on the Fermi function's argument (fd._FD_XMAX) set to 60. For the second set, our script finds the mean squared velocity at each energy in bins of 0.005 meV, on up to eight randomly shifted k-meshes.", "BoltzTraP2 interpolated the bands from 558 k-points that symmetry leaves distinct, and misses further points near the edges by about 1 meV. The crystal's lattice planes lie up to 13.8 Å apart, so each k-point near a band edge was put on a line of 16 across the zone, at right angles to those planes. As a check, the sums were repeated with lines of half as many, and with a Fourier series that is smoother from one line to the next, each time with other random shifts. That changes the given tables of Seebeck coefficients and conductivities by 5% or less, with a coefficient's size taken as at least 86 μV/K and at most 500. Any that it changes by over 5%, or doesn't give, is null, as is an axis's coefficient wherever its conductivity is. So is any mass or power factor that rests on one, or itself changes by over 10%, or whose best doping isn't settled.", "The undoped values hang on the gap, and the coefficient above all on the assumption that electrons and holes have the same relaxation time. At 900 K the two sets disagree even in its sign, so the bands alone don't settle it. At 900 K they hold only for a perfect crystal, since a real one's defects can outnumber so few carriers. At 300 and 600 K so few carriers cross the gap that they aren't given."]}, "run_times": {"this_property": ["r²SCAN single point, 2 runs (20 atoms): 8 s (20 k-points) and 48 s (84 k-points) on 4 vCPUs.", "r²SCAN single point with band energies (20 atoms, 20 k-points, bands at 93 k-points): 15 s on 16 vCPUs (AMD EPYC).", "r²SCAN single point with band energies (20 atoms, 20 k-points, bands at 14 k-points): 28 s on 4 vCPUs (Intel Xeon).", "r²SCAN+SOC single point with band energies, 11 runs (20 atoms, 20 k-points): from 16 s (bands at 6 k-points) to 2.4 min (bands at 75 k-points) on 16 vCPUs, summing to 12 min.", "Gaussian-process model of a hybrid's correction to the bands, 3 runs: 1 to 2 s each on 4 vCPUs (AMD EPYC), summing to 5 s.", "HSE06+SOC single point with band energies, 3 runs (20 atoms, 10 k-points, light settings): from 2.2 min (bands at 9 k-points) to 3.7 min (bands at 12 k-points) on 32 vCPUs (AMD EPYC), summing to 8.6 min.", "BoltzTraP2, band interpolation and Boltzmann transport, 3 runs (20 atoms, 14 bands): from 11 s (296 irreducible k-points) to 16 s (558 irreducible k-points) on 4 vCPUs (AMD EPYC), summing to 40 s.", "Together these used 8.1 vCPU-hours."]}}